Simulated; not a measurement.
{"formula": "C12H17NOZn", "space_group": "P-1", "property": "band gap under pressure", "method": {"name": "r²SCAN+rVV10, from cells of slightly less and more volume with the shape and atoms relaxed, at 0 K", "program": "dft", "known_error": "In our tests of r²SCAN on nine mostly stiff crystals without moments, the gap's dE/d ln V was on average 1.0 eV from the measured one and its dE/dP 7 meV per GPa, though a soft crystal's error per GPa can be many times that."}, "notes": ["Its molecules, chains or layers are only weakly bound to one another, so the modulus, and any slope per GPa, is rough.", "The remaining notes are on the crystal's structure and ground state.", "In a crystal of molecules, the gap in r²SCAN+rVV10 was typically 35 to 45% narrower than by G₀W₀ in our tests."], "caution": "Some of these results are doubtful; see the notes after them.", "structure": {"cell": {"a": 8.044, "b": 8.662, "c": 9.383, "alpha": 78.23, "beta": 88.41, "gamma": 60.96}, "sites": [["N", "2i", 0.1896, 0.1241, 0.3429], ["H", "2i", 0.0639, 0.6821, 0.2634], ["H", "2i", 0.0946, 0.4598, 0.8027], ["H", "2i", 0.1277, 0.7699, 1.0065], ["H", "2i", 0.1134, 0.3314, 0.0661], ["H", "2i", 0.1389, 0.0294, 0.0957], ["H", "2i", 0.242, 0.5711, 0.9392], ["H", "2i", 0.2827, 0.9094, 0.8217], ["H", "2i", 0.27, 0.3662, 0.1683], ["H", "2i", 0.3156, 0.8398, 0.2206], ["H", "2i", 0.3607, 0.4726, 0.7063], ["H", "2i", 0.3777, 0.6369, 0.0294], ["H", "2i", 0.3544, 0.2478, 0.0264], ["H", "2i", 0.3968, 0.7081, 0.7594], ["H", "2i", 0.38, 0.933, 0.0568], ["H", "2i", 0.4611, 0.0256, 0.2628], ["H", "2i", 0.4704, 0.1825, 0.3766], ["H", "2i", 0.4645, 0.6698, 0.4795], ["Zn", "2i", 0.0488, 0.8887, 0.6614], ["C", "2i", 0.0531, 0.3102, 0.6719], ["C", "2i", 0.0727, 0.2238, 0.5577], ["C", "2i", 0.1507, 0.3933, 0.7125], ["C", "2i", 0.2135, 0.1951, 0.4475], ["C", "2i", 0.2528, 0.6886, 0.9523], ["C", "2i", 0.2659, 0.7958, 0.8051], ["C", "2i", 0.2595, 0.2704, 0.1146], ["C", "2i", 0.2852, 0.9656, 0.1446], ["C", "2i", 0.3068, 0.4014, 0.6561], ["C", "2i", 0.3107, 0.0921, 0.2213], ["C", "2i", 0.3671, 0.2319, 0.4555], ["C", "2i", 0.4064, 0.3215, 0.5429], ["O", "2i", 0.0438, 0.8383, 0.4555]], "relaxed_in": "r²SCAN+rVV10", "starting_structure": "a measured one from the Crystallography Open Database"}, "values": {"gap_slope_with_pressure_meV_per_GPa": -39.5, "gap_slope_with_log_volume_eV": 0.43, "least_direct_gap_slope_with_log_volume_eV": 0.63, "hydrostatic_bulk_modulus_GPa": 10.8}, "ground_state": {"method": "r²SCAN+rVV10", "program": "dft", "energy_above_hull_meV_per_atom": 166, "band_gap_eV": 2.18, "magnetic_order": "none"}, "notes_on_the_results": {"notes": ["With 2% less and more volume (steps of 0.02 in ln V), and the shape and atoms relaxed, the pressure changes by +0.24 and −0.20 GPa, which is a bulk modulus of 10.8 GPa. Each 1% of volume changes a by 0.40%, b by 0.19% and c by 0.30%, and the angles too.", "The r²SCAN+rVV10 gap changes by −9 meV when squeezed and by +8 meV when stretched, so dE/d ln V is 0.43 eV and dE/dP is −39.5 meV per GPa.", "The least direct gap changes by −13 meV when squeezed and by +12 meV when stretched, so its dE/d ln V is 0.63 eV and its dE/dP is −58.6 meV per GPa.", "A slope of under 1 eV in the volume is within the method's error, so even its sign is unsure.", "The remaining notes are on the crystal's structure and ground state.", "Its volume ends 7% smaller than in the measured structure from which it began. The calculation leaves out thermal and zero-point expansion."]}, "run_times": {"this_property": ["r²SCAN+rVV10 relaxation in a fixed cell, 11 runs (64 atoms, 80 k-points): from 39 s (1 step) to 3.8 min (10 steps) on 16 vCPUs, summing to 20 min.", "r²SCAN+rVV10 single point with band energies, 3 runs (64 atoms, 18 k-points, bands at 53 k-points): 23 to 34 s each on 16 vCPUs (Intel Xeon), summing to 89 s.", "Together these used 5.7 vCPU-hours."]}}